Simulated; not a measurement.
{"formula": "CaAl3Si", "space_group": "I4mm", "property": "plasma frequency and Fermi velocity", "method": {"name": "r²SCAN", "program": "The DFT code and BoltzTraP2 26.3.1", "known_error": "In our tests on 28 metals, its plasma frequencies missed the measured ones by 13% in the median and were mostly too high, most of all in the magnets Fe and FeSn, at 1.7 and 2.6 times the measured."}, "notes": ["BoltzTraP2 interpolated the bands from 1423 irreducible k-points. The sums over the Fermi surface are at 300 K, without spin–orbit coupling. The plasma frequency is Drude's, unscreened. All electrons are taken to have one mean free path λ, which isn't calculated. Correlations that make electrons heavier are left out."], "structure": {"cell": {"a": 4.33, "c": 10.682}, "sites": [["Ca", "2a", 0, 0, 0], ["Al", "2a", 0, 0, 0.3808], ["Al", "4b", 0, 0.5, 0.2441], ["Si", "2a", 0, 0, 0.6136]], "relaxed_in": "r²SCAN", "starting_structure": "a calculated one from the Alexandria database"}, "values": {"plasma_frequency_eV": 5.58, "rms_fermi_velocity_1e5_m_per_s": 7.46, "resistivity_times_mean_free_path_1e-16_ohm_m2": 13.1, "lowest_plasma_frequency_eV": 3.57, "highest_plasma_frequency_eV": 6.35, "resistivity_times_mean_free_path_along_best_axis_1e-16_ohm_m2": 10.6, "resistivity_times_mean_free_path_along_worst_axis_1e-16_ohm_m2": 24.3}, "ground_state": {"method": "r²SCAN", "program": "dft", "energy_above_hull_meV_per_atom": 64, "magnetic_order": "none"}, "notes_on_the_results": {"notes": ["The plasma frequency is 6.35 eV in the ab plane and 3.57 along c, with a root mean square of 5.58. On their own k-mesh, these sums have 0.43 states per eV and atom at the Fermi level.", "The resistivity times λ is 10.6 × 10⁻¹⁶ Ω m² in the ab plane and 24.3 along c, with a harmonic mean of 13.1.", "The remaining notes are on the crystal's structure and ground state.", "The crystal's relaxation began in space group Cm with 5 atoms in the primitive cell, and ended within 0.03 Å of the higher symmetry of space group I4mm."]}, "run_times": {"this_property": ["r²SCAN single point with band energies (5 atoms, 567 k-points, bands at 241 k-points): 13 s on 4 vCPUs (AMD EPYC).", "r²SCAN single point with band energies, 4 runs (5 atoms, 567 k-points): from 7 s (bands at 592 k-points) to 9 s (bands at 320 k-points) on 16 vCPUs (AMD EPYC), summing to 31 s.", "BoltzTraP2, band interpolation and Boltzmann transport, 3 runs (5 atoms, 4 bands): from 9 s (241 irreducible k-points) to 18 s (1,423 irreducible k-points) on 4 vCPUs, summing to 39 s.", "Together these used 12 vCPU-minutes."]}}